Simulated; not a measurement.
{"formula": "C22H22O4", "space_group": "P-1", "property": "band gap under pressure", "method": {"name": "r²SCAN+rVV10, from cells of slightly less and more volume with the shape and atoms relaxed, at 0 K", "program": "dft", "known_error": "In our tests of r²SCAN on nine mostly stiff crystals without moments, the gap's dE/d ln V was on average 1.0 eV from the measured one and its dE/dP 7 meV per GPa, though a soft crystal's error per GPa can be many times that."}, "notes": ["Its molecules, chains or layers are only weakly bound to one another, so the modulus, and any slope per GPa, is rough.", "The remaining notes are on the crystal's structure and ground state.", "In a crystal of molecules, the gap in r²SCAN+rVV10 was typically 35 to 45% narrower than by G₀W₀ in our tests."], "caution": "Some of these results are doubtful; see the notes after them.", "values": {"gap_slope_with_pressure_meV_per_GPa": -86.8, "gap_slope_with_log_volume_eV": 1.07, "least_direct_gap_slope_with_log_volume_eV": 0.54, "hydrostatic_bulk_modulus_GPa": 12.3}, "structure": {"cell": {"a": 5.301, "b": 7.18, "c": 11.591, "alpha": 102.64, "beta": 93.18, "gamma": 101.87}, "sites": [["C", "2i", 0.0556, 0.3005, 0.0559], ["C", "2i", 0.0757, 0.4596, 0.2638], ["C", "2i", 0.0854, 0.1332, 0.7388], ["C", "2i", 0.1159, 0.02, 0.4709], ["C", "2i", 0.1306, 0.9714, 0.3527], ["C", "2i", 0.1874, 0.4354, 0.1575], ["C", "2i", 0.1714, 0.6478, 0.728], ["C", "2i", 0.181, 0.2818, 0.9426], ["C", "2i", 0.1896, 0.8091, 0.9365], ["C", "2i", 0.3016, 0.7828, 0.8301], ["C", "2i", 0.293, 0.6185, 0.6136], ["H", "2i", 0.1809, 0.568, 0.341], ["H", "2i", 0.2098, 0.4738, 0.5563], ["H", "2i", 0.2488, 0.4259, 0.9241], ["H", "2i", 0.2928, 0.0954, 0.5281], ["H", "2i", 0.3176, 1.0041, 0.3193], ["H", "2i", 0.2935, 0.9138, 0.015], ["H", "2i", 0.3486, 0.2154, 0.9466], ["H", "2i", 0.3762, 0.5266, 0.1546], ["H", "2i", 0.2623, 0.7275, 0.5643], ["H", "2i", 0.5018, 0.6336, 0.6298], ["H", "2i", 0.4951, 0.8669, 0.8265], ["O", "2i", 0.0042, 0.8361, 0.1539], ["O", "2i", 0.3116, 0.1891, 0.7243]], "relaxed_in": "r²SCAN+rVV10", "starting_structure": "a measured one from the Crystallography Open Database"}, "ground_state": {"method": "r²SCAN+rVV10", "program": "dft", "energy_above_hull_meV_per_atom": 182, "band_gap_eV": 2.22, "magnetic_order": "none"}, "notes_on_the_results": {"notes": ["With 2% less and more volume (steps of 0.02 in ln V), and the shape and atoms relaxed, the pressure changes by +0.27 and −0.23 GPa, which is a bulk modulus of 12.3 GPa. Each 1% of volume changes a by 0.45%, b by 0.46% and c by 0.10%, and the angles too.", "The r²SCAN+rVV10 gap changes by −22 meV when squeezed and by +21 meV when stretched, so dE/d ln V is 1.07 eV and dE/dP is −86.8 meV per GPa.", "The least direct gap changes by −11 meV when squeezed and by +10 meV when stretched, so its dE/d ln V is 0.54 eV and its dE/dP is −43.9 meV per GPa.", "A slope of under 1 eV in the volume is within the method's error, so even its sign is unsure.", "The remaining notes are on the crystal's structure and ground state.", "Its volume ends 9% smaller than in the measured structure from which it began. The calculation leaves out thermal and zero-point expansion."]}, "run_times": {"this_property": ["r²SCAN+rVV10 relaxation in a fixed cell, 11 runs (48 atoms, 105 k-points): from 23 s (6 steps) to 2.5 min (11 steps) on 16 vCPUs, summing to 12 min.", "r²SCAN+rVV10 single point with band energies, 3 runs (48 atoms, 24 k-points, bands at 31 k-points): 5 to 23 s each on 16 vCPUs, summing to 36 s.", "Together these used 3.4 vCPU-hours."]}}